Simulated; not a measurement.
{"formula": "Hf3Mn4P4", "space_group": "Immm", "property": "electric field gradients and quadrupole couplings", "method": {"name": "r²SCAN", "program": "dft", "known_error": "In our tests on 74 crystals, none a known magnet or with a U, 83 quadrupole couplings lay typically 10% from the measured ones, but small ones can be far off, and in four salts with nearly degenerate d orbitals Fe's Mössbauer splittings were mostly 1.6 to 3 times too large."}, "notes": ["The gradients are for atoms at rest. Vzz is the tensor's principal value of largest size. A coupling is the size of eQVzz/h, for the isotope's tabulated quadrupole moment Q (Stone, IAEA, INDC(NDS)-0833, 2021). A site's number counts its element's sites in the structure's order.", "Spin–orbit coupling is left out, which can move the gradients at and beside Hf. In our tests it moved some heavy elements' by next to nothing, and Bi's in Bi₂Se₃ by over half.", "The gradients are those of the magnetic state, whose order, uneven filling of the orbitals or slight distortion can give a site a gradient or an asymmetry that the structure's symmetry forbids. Where it makes a site's atoms differ, the largest is given. An NQR line leaves out the hyperfine field of that order, which would split it.", "The remaining notes are on the crystal's structure and ground state.", "r²SCAN can give a metal moments that are too large, or that the real one lacks, and can choose the wrong order."], "values": {"sites": {"Hf1": {"Vzz_1e21_V_per_m2": 7.26, "asymmetry": 0.27, "isotope": "177Hf", "quadrupole_coupling_size_MHz": 592, "highest_NQR_line_MHz": 126}, "Hf2": {"Vzz_1e21_V_per_m2": -12.3, "asymmetry": 0.29, "isotope": "177Hf", "quadrupole_coupling_size_MHz": 1001, "highest_NQR_line_MHz": 213}, "Mn": {"Vzz_1e21_V_per_m2": -0.87, "asymmetry": 0.57, "Vzz_axis": "along a", "isotope": "55Mn", "quadrupole_coupling_size_MHz": 6.94, "highest_NQR_line_MHz": 1.97}, "P1": {"Vzz_1e21_V_per_m2": 2.4, "asymmetry": 0.49}, "P2": {"Vzz_1e21_V_per_m2": -2.71, "asymmetry": 0.15}}}, "structure": {"cell": {"a": 3.554, "b": 6.964, "c": 12.63}, "sites": [["Hf", "2a", 0, 0, 0], ["Hf", "4j", 0.5, 0, 0.3824], ["Mn", "8l", 0, 0.3029, 0.3248], ["P", "4h", 0, 0.2085, 0.5], ["P", "4i", 0, 0, 0.2236]], "relaxed_in": "r²SCAN", "starting_structure": "a calculated one from the Alexandria database"}, "ground_state": {"method": "r²SCAN", "program": "dft", "energy_above_hull_meV_per_atom": 76, "magnetic_order": "antiferromagnetic"}, "notes_on_the_results": {"notes": ["By Löwdin's projections, Mn's d orbitals hold 5.95 electrons, and dxy + dx²−y² − (dxz + dyz)/2 − dz² is −0.09, with z along the axis of Vzz. These counts move charge from anions to cations, so they compare only between sites with like neighbours, and to about 0.03 electron. A positive imbalance makes Vzz more positive, but uneven p orbitals, which aren't counted, often outweigh it.", "At Hf1, Hf2, P1 and P2, a coarser mesh of k-points may change the gradient by up to a quarter, or by 0.04 × 10²¹ V/m² where it is small."]}, "run_times": {"this_property": ["r²SCAN single point with electric field gradients, 2 runs (11 atoms, spin-polarised): 67 s (648 k-points) and 1.7 min (1,296 k-points) on 16 vCPUs (AMD EPYC).", "r²SCAN single point (11 atoms, 648 k-points, spin-polarised): 69 s on 16 vCPUs (AMD EPYC).", "Together these used 64 vCPU-minutes."]}}